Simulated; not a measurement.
{"material": "amorphous SiO₂/largely crystalline HfO₂ with an oxide layer of 75% Ta and 25% P", "family": "dipole layers between amorphous silica and largely crystalline hafnia", "design": {"dopant": "Ta", "codopant": "P", "share": 25}, "added_cations_1e14_per_cm2": {"P": 1.81, "Ta": 5.44}, "method": "Learned potentials made this structure. NEP89 quenched the two films, and PET-MAD relaxed them, and then, with every mass set to 25 u, melted the middle of the stack at 5000 K, held it at 3200 K for 4.5 ps, cooled it to 1400 K in 9 ps and then to 100 K, and relaxed it. r²SCAN at 500 eV (PAW, Γ point, dipole correction) then relaxed it for up to 12 steps, towards 0.12 eV/Å. Atoms tagged 0 stayed where the potentials put them, and those tagged 2 moved as one body. The undoped stacks' and crystalline oxides' values were calculated beforehand in the DFT code, with the same PAW files. A threshold shift is the vacuum step of a blank, which is the same stack with a layer of HfO₂, less this stack's. In trials with P alone, no chain of bonds joined the silica to the hafnia in 3 of 16 cells. The shift of such a cell is that of two separate faces with the oxide between them, and not of a bonded gate stack.", "check_against_measurements": "This method missed its check: for six elements, differences between mean shifts were 0.32 V off, where 0.25 was allowed and predicting no change gives 0.44. That supports a large change's direction, and not its size. The other quantities are unchecked.", "limits": "There is no silicon channel, gate metal or fixed charge, and the layer was put at the interface by hand. The potentials have no explicit long-range electrostatics. PET-MAD's energies favour large dipoles more than r²SCAN's do, so it probably exaggerates differences between layers. The slab's free faces can set its gap. The melt's height is fixed by an assumed volume for each oxide, which the added thickness mostly repeats.", "note": "This is one small glass. Its step scatters from glass to glass by 0.6 to 1.2 V, depending on the layer, so only the mean of many is a prediction. A state's shares are as the DFT code divides it among the atoms, and another division would give other shares.", "zero_of_the_shifts": "The blank only adds HfO₂ to HfO₂, which should shift nothing, yet its vacuum step lies 0.26 ± 0.05 V from that of the stack with no layer, for an unknown cause. So the zero of these shifts is unsure by about that much, and those from the blank were mostly more negative than the measured ones. This layer's mean shift is negative from the blank and positive from the stack with no layer, so the calculation doesn't show which way it moves a threshold.", "threshold_shift_of_all_cells_V": {"mean": -0.209, "standard_error": 0.077, "cells": 125, "mean_from_the_stack_with_no_layer": 0.042}, "r2SCAN": {"vacuum_step_hafnia_less_silica_eV": -1.072, "slab_gap_eV": 3.678, "highest_filled_state_shares": {"Si": 0.0, "O": 0.94, "Hf": 0.01, "Ta": 0.0, "P": 0.05}, "lowest_empty_state_shares": {"Si": 0.01, "O": 0.35, "Hf": 0.07, "Ta": 0.57, "P": 0.0}, "threshold_shift_V": -0.845, "largest_force_left_eV_per_angstrom": 0.267, "dopants": {"P": {"effective_coordination_number": 3.9, "oxygen_bond_angstrom": 1.54, "share_of_its_oxygens_on_Si": 0.38, "share_of_its_oxygens_on_Hf": 0.5}, "Ta": {"effective_coordination_number": 5.1, "oxygen_bond_angstrom": 1.935, "share_of_its_oxygens_on_Si": 0.23, "share_of_its_oxygens_on_Hf": 0.62}}, "Si_O_Si_bridges": 41, "oxygens_on_one_Si": 13, "O_O_bonds": 0}, "structure_from_the_learned_potentials": {"cell_angstrom": [10.5, 10.5, 30.0], "elements": "Si Si O O Si O Si O O O O O Si O O O Si O O O O Si O O Si O O O O O Si O O O O O O Si O O Si O O O Si O O O O O O Si O Si O O O Si O Si Si O Si Si Si Si Si O Si O Si O O O O Hf O Hf O O Hf O O Hf Hf Hf O Hf Hf O Hf O O O O O O O O Hf Hf O O O Hf Hf O Hf O O O O O Hf O O Hf Hf O O O Hf O O O O O Hf O O O Hf Hf O O O O Hf Hf Hf O O O O Ta O O O Ta O Ta O O O Ta Ta O O O O O O O O O P P O Ta O O O", "tags": "1110110010101001010011110011100110001110111001110010000001111010000001102221222211111211211112222121222122122211211222111121112111222122112121211111111111111111111111111111", "positions_angstrom": [[7.63, 10.037, 16.163], [10.043, 4.652, 11.311], [9.303, 7.716, 10.096], [8.092, 8.083, 7.811], [0.208, 2.86, 9.128], [1.151, 9.201, 15.597], [3.524, 4.917, 7.836], [3.116, 3.634, 6.892], [3.521, 5.065, 14.737], [4.098, 6.416, 5.345], [4.178, 3.001, 11.414], [0.769, 2.7, 5.915], [1.663, 1.536, 14.176], [2.774, 8.664, 6.314], [2.64, 6.227, 7.477], [7.696, 1.496, 9.732], [5.498, 5.743, 5.977], [0.241, 4.307, 9.879], [1.29, 6.825, 5.389], [4.812, 10.078, 5.908], [1.412, 9.485, 9.917], [4.41, 4.488, 10.786], [0.346, 5.92, 11.932], [3.584, 0.479, 10.811], [6.309, 0.128, 6.103], [5.06, 5.32, 7.483], [2.697, 7.205, 13.5], [4.024, 5.476, 12.014], [3.488, 4.665, 9.45], [6.863, 2.955, 7.546], [2.055, 2.389, 6.872], [5.162, 1.938, 9.303], [0.676, 1.608, 15.416], [10.346, 6.828, 7.73], [1.585, 2.335, 8.43], [8.13, 5.674, 8.824], [0.887, 1.3, 12.783], [7.538, 0.664, 11.134], [6.045, 1.066, 11.669], [6.619, 6.899, 5.921], [10.172, 1.831, 11.881], [10.462, 1.768, 10.278], [6.916, 7.016, 10.816], [3.594, 10.123, 8.344], [2.75, 7.057, 6.084], [8.458, 4.944, 11.24], [5.968, 4.658, 10.314], [7.489, 9.559, 10.92], [6.418, 1.572, 5.343], [9.166, 7.465, 5.489], [8.841, 0.932, 12.034], [3.431, 10.082, 6.737], [10.021, 4.987, 5.978], [7.791, 7.989, 6.203], [2.642, 0.963, 6.373], [6.151, 4.342, 5.369], [6.517, 0.387, 7.688], [3.891, 6.11, 13.493], [8.728, 7.858, 12.621], [2.729, 10.194, 9.699], [4.762, 1.612, 10.845], [9.66, 3.036, 7.899], [7.316, 5.53, 10.26], [9.029, 7.041, 8.65], [10.364, 6.546, 6.119], [6.956, 3.012, 5.913], [6.589, 1.735, 8.573], [8.534, 3.008, 5.516], [9.867, 3.431, 6.324], [10.168, 3.398, 12.295], [8.086, 8.097, 11.128], [7.341, 9.453, 5.65], [5.904, 7.36, 24.65], [8.296, 9.109, 22.643], [3.096, 0.36, 24.598], [3.502, 3.772, 19.347], [5.575, 2.11, 22.839], [9.713, 0.356, 23.128], [5.903, 0.36, 24.651], [3.047, 9.111, 22.641], [9.01, 7.298, 19.275], [9.637, 2.065, 18.939], [1.995, 2.326, 18.759], [0.706, 2.176, 20.414], [8.184, 2.082, 20.533], [7.048, 9.109, 24.228], [9.559, 7.56, 17.295], [0.116, 5.803, 16.789], [4.462, 7.36, 23.124], [5.021, 7.29, 20.818], [0.945, 9.243, 20.731], [7.081, 3.634, 20.71], [4.058, 8.662, 15.263], [5.575, 5.609, 22.838], [3.046, 2.111, 22.641], [0.654, 0.357, 24.654], [3.046, 5.613, 22.642], [1.563, 7.215, 17.189], [8.344, 3.861, 24.602], [6.072, 5.271, 20.629], [1.799, 5.607, 24.229], [5.903, 3.861, 24.652], [0.324, 9.108, 22.841], [2.783, 0.342, 14.045], [7.049, 5.609, 24.229], [1.799, 2.108, 24.228], [6.612, 0.204, 17.21], [7.048, 2.109, 24.229], [0.654, 3.858, 24.657], [3.094, 3.86, 24.597], [4.414, 9.676, 19.638], [2.047, 7.55, 20.766], [8.296, 2.111, 22.644], [5.321, 1.703, 17.091], [10.211, 9.021, 19.202], [3.096, 7.36, 24.6], [9.712, 7.358, 23.129], [4.463, 3.861, 23.124], [1.968, 0.454, 20.544], [7.414, 8.44, 19.467], [4.498, 4.042, 21.048], [1.135, 5.729, 20.599], [0.324, 5.608, 22.842], [8.828, 4.847, 16.978], [9.788, 3.534, 21.061], [10.001, 7.275, 21.052], [0.323, 2.108, 22.844], [3.625, 7.563, 19.235], [1.867, 3.846, 20.717], [2.226, 9.038, 18.752], [0.656, 7.358, 24.653], [1.8, 9.106, 24.228], [9.712, 3.857, 23.13], [6.855, 0.604, 20.671], [8.345, 7.36, 24.603], [8.345, 0.358, 24.601], [4.404, 1.887, 18.99], [6.139, 9.319, 20.555], [4.463, 0.361, 23.126], [10.014, 1.463, 17.012], [5.574, 9.111, 22.838], [9.914, 0.528, 21.075], [8.296, 5.612, 22.644], [7.8, 2.709, 13.569], [2.458, 9.018, 14.343], [3.751, 3.382, 16.622], [7.078, 8.526, 15.847], [7.574, 0.348, 14.719], [0.616, 8.83, 17.423], [1.523, 4.41, 16.138], [10.445, 7.291, 13.148], [6.035, 2.219, 15.286], [2.76, 5.702, 19.23], [7.598, 5.795, 19.229], [5.515, 7.49, 15.851], [2.932, 0.525, 18.658], [9.185, 10.124, 16.734], [5.253, 4.958, 18.822], [0.922, 8.842, 13.035], [2.58, 2.901, 14.364], [6.735, 2.989, 17.864], [4.714, 7.559, 17.555], [0.024, 5.742, 18.949], [8.478, 2.226, 15.974], [5.259, 6.755, 14.05], [7.486, 1.969, 14.785], [2.842, 3.917, 15.522], [3.71, 0.436, 16.987], [7.068, 4.78, 17.652], [1.057, 0.277, 17.732], [10.386, 6.553, 14.821], [6.218, 5.74, 16.288]]}, "structure_after_r2SCAN": {"cell_angstrom": [10.5, 10.5, 30.0], "elements": "Si Si O O Si O Si O O O O O Si O O O Si O O O O Si O O Si O O O O O Si O O O O O O Si O O Si O O O Si O O O O O O Si O Si O O O Si O Si Si O Si Si Si Si Si O Si O Si O O O O Hf O Hf O O Hf O O Hf Hf Hf O Hf Hf O Hf O O O O O O O O Hf Hf O O O Hf Hf O Hf O O O O O Hf O O Hf Hf O O O Hf O O O O O Hf O O O Hf Hf O O O O Hf Hf Hf O O O O Ta O O O Ta O Ta O O O Ta Ta O O O O O O O O O P P O Ta O O O", "tags": "1110110010101001010011110011100110001110111001110010000001111010000001102221222211111211211112222121222122122211211222111121112111222122112121211111111111111111111111111111", "positions_angstrom": [[7.42, 10.124, 16.057], [10.031, 4.626, 11.309], [9.344, 7.719, 10.076], [8.092, 8.083, 7.811], [0.2, 2.832, 9.121], [1.084, 9.243, 15.437], [3.524, 4.917, 7.836], [3.116, 3.634, 6.892], [3.419, 5.132, 14.78], [4.098, 6.416, 5.345], [4.191, 2.984, 11.408], [0.769, 2.7, 5.915], [1.688, 1.579, 14.081], [2.774, 8.664, 6.314], [2.64, 6.227, 7.477], [7.685, 1.507, 9.746], [5.498, 5.743, 5.977], [0.235, 4.262, 9.889], [1.29, 6.825, 5.389], [4.812, 10.078, 5.908], [1.464, 9.358, 9.929], [4.39, 4.476, 10.789], [0.38, 5.877, 11.874], [3.549, 0.48, 10.8], [6.309, 0.128, 6.103], [5.06, 5.32, 7.483], [2.533, 7.168, 13.442], [3.913, 5.44, 12.004], [3.481, 4.649, 9.443], [6.863, 2.955, 7.546], [2.055, 2.389, 6.872], [5.157, 1.933, 9.293], [0.646, 1.639, 15.267], [10.346, 6.828, 7.73], [1.585, 2.335, 8.43], [8.13, 5.674, 8.824], [0.957, 1.325, 12.663], [7.534, 0.671, 11.152], [6.008, 0.986, 11.636], [6.619, 6.899, 5.921], [10.166, 1.823, 11.855], [10.41, 1.726, 10.248], [6.964, 7.042, 10.828], [3.594, 10.123, 8.344], [2.75, 7.057, 6.084], [8.452, 4.929, 11.226], [5.944, 4.704, 10.336], [7.573, 9.572, 10.926], [6.418, 1.572, 5.343], [9.166, 7.465, 5.489], [8.802, 0.996, 12.1], [3.431, 10.082, 6.737], [10.021, 4.987, 5.978], [7.791, 7.989, 6.203], [2.642, 0.963, 6.373], [6.151, 4.342, 5.369], [6.517, 0.387, 7.688], [3.768, 6.105, 13.469], [8.844, 7.86, 12.592], [2.741, 10.132, 9.705], [4.746, 1.591, 10.829], [9.66, 3.036, 7.899], [7.313, 5.546, 10.267], [9.029, 7.041, 8.65], [10.364, 6.546, 6.119], [6.956, 3.012, 5.913], [6.589, 1.735, 8.573], [8.534, 3.008, 5.516], [9.867, 3.431, 6.324], [10.11, 3.375, 12.307], [8.157, 8.104, 11.136], [7.341, 9.453, 5.65], [5.478, 7.396, 24.426], [7.87, 9.145, 22.419], [2.67, 0.395, 24.374], [3.183, 3.804, 19.116], [5.149, 2.146, 22.615], [9.287, 0.392, 22.904], [5.477, 0.396, 24.426], [2.621, 9.146, 22.417], [8.766, 7.324, 19.047], [9.465, 2.069, 18.717], [1.733, 2.336, 18.56], [0.38, 2.195, 20.231], [7.763, 2.267, 20.165], [6.622, 9.145, 24.004], [9.369, 7.581, 17.062], [-0.048, 5.819, 16.66], [4.036, 7.395, 22.9], [4.719, 7.313, 20.628], [0.613, 9.329, 20.58], [6.708, 3.742, 20.787], [3.966, 8.636, 15.175], [5.149, 5.645, 22.614], [2.62, 2.146, 22.417], [0.228, 0.392, 24.43], [2.62, 5.648, 22.417], [1.394, 7.23, 17.074], [7.918, 3.896, 24.378], [5.718, 5.318, 20.423], [1.373, 5.642, 24.004], [5.477, 3.896, 24.428], [-0.102, 9.144, 22.616], [2.831, 0.414, 13.992], [6.623, 5.644, 24.005], [1.373, 2.143, 24.004], [6.488, 0.211, 17.23], [6.622, 2.144, 24.005], [0.228, 3.893, 24.432], [2.668, 3.895, 24.372], [4.165, 9.715, 19.527], [1.76, 7.625, 20.548], [7.87, 2.146, 22.42], [5.229, 1.714, 17.244], [9.992, 9.021, 18.971], [2.67, 7.396, 24.376], [9.286, 7.393, 22.905], [4.037, 3.896, 22.9], [1.701, 0.486, 20.343], [7.14, 8.376, 19.344], [4.117, 4.135, 20.834], [0.894, 5.805, 20.452], [-0.102, 5.643, 22.618], [8.703, 4.777, 16.878], [9.389, 3.514, 20.819], [9.68, 7.322, 20.846], [-0.103, 2.144, 22.619], [3.352, 7.632, 19.055], [1.509, 3.886, 20.48], [2.02, 9.101, 18.527], [0.23, 7.393, 24.429], [1.374, 9.142, 24.003], [9.286, 3.893, 22.905], [6.617, 0.636, 20.423], [7.919, 7.396, 24.379], [7.919, 0.394, 24.377], [4.159, 1.913, 18.974], [5.913, 9.356, 20.426], [4.037, 0.397, 22.901], [9.9, 1.533, 16.81], [5.148, 9.146, 22.614], [9.671, 0.475, 20.867], [7.87, 5.647, 22.419], [7.266, 2.794, 13.43], [2.427, 9.091, 14.222], [3.543, 3.434, 16.661], [6.92, 8.605, 15.726], [7.128, 0.538, 14.703], [0.433, 8.846, 17.226], [1.354, 4.41, 16.038], [10.598, 7.308, 13.053], [5.989, 2.625, 15.603], [2.544, 5.752, 19.073], [7.38, 5.741, 19.038], [5.423, 7.462, 15.783], [2.686, 0.552, 18.508], [9.009, 10.226, 16.475], [5.081, 4.765, 18.577], [0.981, 8.936, 12.87], [2.568, 2.964, 14.304], [6.848, 2.826, 18.197], [4.558, 7.516, 17.448], [-0.2, 5.799, 18.782], [8.446, 2.352, 15.688], [5.149, 6.754, 13.968], [7.225, 2.156, 14.744], [2.715, 3.955, 15.498], [3.634, 0.514, 16.9], [6.954, 4.648, 17.55], [0.87, 0.292, 17.526], [10.398, 6.586, 14.711], [6.178, 5.747, 16.222]]}, "run_times": ["melt and quench of 2 cells with the learned potential PET-MAD, 64 runs (172 atoms): 3,131 to 8,071 s each on 4 vCPUs (AMD EPYC).", "r²SCAN relaxation, 128 runs (172 atoms): 114 to 1,486 s each on 16 vCPUs (AMD EPYC, Intel Xeon).", "HSE06 single point, 4 runs (172 atoms): 612 to 1,026 s each on 16 vCPUs (AMD EPYC, Intel Xeon)."]}